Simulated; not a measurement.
{"formula": "Zn3Sn2O7", "space_group": "Cmc2_1", "property": "band gap under pressure", "method": {"name": "r²SCAN, from cells of slightly less and more volume with the shape and atoms relaxed, at 0 K", "program": "dft", "known_error": "In our tests of r²SCAN on nine mostly stiff crystals without moments, the gap's dE/d ln V was on average 1.0 eV from the measured one and its dE/dP 7 meV per GPa, though a soft crystal's error per GPa can be many times that."}, "notes": ["The slopes leave out spin–orbit coupling, which can change them.", "The remaining notes are on the crystal's structure and ground state.", "The gap of an oxide of Zn, Cd, In or tetravalent Sn in r²SCAN is often half the real one."], "structure": {"cell": {"a": 18.785, "b": 5.327, "c": 5.312}, "sites": [["Zn", "4a", 0, 0.2465, 0], ["Zn", "8b", 0.2045, 0.2764, 0.0667], ["Sn", "8b", 0.1038, 0.2473, 0.5294], ["O", "4a", 0, 0.1204, 0.6242], ["O", "8b", 0.0745, 0.4185, 0.2014], ["O", "8b", 0.1358, 0.0826, 0.8558], ["O", "8b", 0.2056, 0.3692, 0.4386]], "relaxed_in": "r²SCAN", "starting_structure": "a calculated one from the Alexandria database"}, "values": {"gap_slope_with_pressure_meV_per_GPa": 36.7, "gap_slope_with_log_volume_eV": -6.74, "least_direct_gap_slope_with_log_volume_eV": -6.74, "hydrostatic_bulk_modulus_GPa": 184}, "ground_state": {"method": "r²SCAN", "program": "dft", "energy_above_hull_meV_per_atom": 55, "band_gap_eV": 1.88, "band_gap_with_spin_orbit_eV": 1.88, "magnetic_order": "none"}, "notes_on_the_results": {"notes": ["With 2% less and more volume (steps of 0.02 in ln V), and the shape and atoms relaxed, the pressure changes by +3.83 and −3.52 GPa, which is a bulk modulus of 184 GPa. Each 1% of volume changes a by 0.38%, b by 0.36% and c by 0.26%.", "The r²SCAN gap changes by +136 meV when squeezed and by −133 meV when stretched, so dE/d ln V is −6.74 eV and dE/dP is 36.7 meV per GPa.", "The gap stays direct, so the least direct gap has nearly the same slope."]}, "run_times": {"this_property": ["r²SCAN relaxation in a fixed cell, 6 runs (24 atoms, 144 k-points): from 27 s (3 steps) to 55 s (4 steps) on 16 vCPUs (AMD EPYC), summing to 3.6 min.", "r²SCAN single point with band energies, 2 runs (24 atoms, 36 k-points, bands at 28 k-points): 32 to 33 s each on 4 vCPUs (AMD EPYC).", "r²SCAN single point with band energies (24 atoms, 36 k-points, bands at 28 k-points): 14 s on 16 vCPUs (AMD EPYC).", "Together these used 66 vCPU-minutes."]}}